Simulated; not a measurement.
{"formula": "SrP3", "space_group": "C2/m", "property": "point defect", "of": {"defect": "P vacancy", "site": ["P", "4i", 0.3275, 0, 0.3396]}, "method": {"name": "DD-RSH-CAM supercell at one k-point, with the atoms held where r²SCAN left them after a search in PBEsol, and corrected for its size", "program": "VASP 6.6.1, with our DFT code for the band gap and the permittivities, and pydefect 0.10.1 for the correction"}, "notes": ["A shallow level's depth isn't the hybrid's own, since the model takes its mass and permittivity from the study in r²SCAN."], "caution": "Some of these results are doubtful; see the notes after them.", "structure": {"cell": {"a": 11.533, "b": 7.442, "c": 8.612, "beta": 103.82}, "sites": [["Sr", "4i", 0.0423, 0, 0.2401], ["Sr", "4i", 0.2933, 0, 0.7234], ["P", "4i", 0.3275, 0, 0.3396], ["P", "4i", 0.4154, 0, 0.1338], ["P", "8j", 0.0976, 0.263, 0.5235], ["P", "8j", 0.1513, 0.2476, 0.987]], "relaxed_in": "r²SCAN", "starting_structure": "a calculated one from the Materials Project"}, "values": {"host_band_gap_eV": 0.98, "stable_charges": [1, 0], "further_charges_may_be_stable": true, "transition_levels": [{"charges": "+1/0", "above_valence_band_eV": 0.95, "below_conduction_band_eV": 0.03, "kind": "shallow donor"}]}, "ground_state": {"method": "r²SCAN", "program": "our DFT code", "energy_above_hull_meV_per_atom": 0, "magnetic_order": "none"}, "notes_on_the_results": {"notes": ["Charges from +3 to −1 were calculated, in a supercell of 48 atoms whose images lie 9.9 Å apart. There, at one mean-value k-point, away from Γ, VASP relaxed 17 defect structures with PBEsol, and then, with r²SCAN, the best at each charge that the defect held. A relaxation stops, often at its first step in the second functional, once it is predicted to gain under 4 meV more in the first or 8 meV in the second, and that gain is counted. One that runs out of steps may have up to 50 meV left. The size correction (after Kumagai and Oba) uses a static permittivity of 12.3 to 17.6 by axis. Of three sites it is on the one that is lowest at a charge of +1, by 0.83 and 0.87 eV in PBEsol. Its other charges were started only there, and on another site its levels may differ. Of the four sites that P has, only three were calculated.", "VASP then ran DD-RSH-CAM on three of the defect's structures and on the perfect cell, with the atoms held. Those are the states that were stable in r²SCAN or might become so, and the hybrid hasn't tested any other charge. The valence-band top is the perfect cell's highest level, moved by r²SCAN's step from its k-point to the true top, and the gap of 1.0 eV is DD-RSH-CAM's by our DFT code. DD-RSH-CAM's share of exact exchange falls from 100% at short range to 10% at long range, which is the inverse of the crystal's electronic permittivity, and is half way between at 0.4 Å.", "As the Fermi level rises through the gap, the defect's charge seems to go from +1 to 0. (+1/0) is shallow: no deeper state of its electron was found, and a hydrogen-like model with a calculated band mass of 0.41 free-electron masses binds it by roughly 0.026 eV. No negative state was found to be stable in the gap (though the crossing (+1/−1) lies only 0.19 eV inside the conduction band).", "Counting from the valence-band top, the study from r²SCAN's energies, in HSE06's gap of 1.0 eV, has (+1/0) shallow, about 0.026 eV from the conduction-band bottom by a hydrogen-like model.", "At a charge of +1, one P atom nearby moves 1.8 Å, into the empty site (so that the vacancy is then on that atom's site), and then has 3 P at 2.16 to 2.25 Å, while one other P atom moves 1.1 Å towards the site.", "In DD-RSH-CAM some of the charge is in a band at a charge of 0, so that state is left out.", "These further numbers aren't settled. A state at a charge of 0 isn't counted, since some of the charge is in a band. If it is counted, then by DD-RSH-CAM's own states, at +1, 0 and −1, (+1/0) lies 0.18 eV inside the conduction band. The energy of so spread an electron depends on the cell. At its one k-point, the perfect crystal's lowest empty level lies 0.41 eV above the conduction-band bottom, and the electron gains up to 0.19 eV by exchange with itself.", "At a charge of +1 the vacancy has moved from the site that is named to a neighbouring one, which may be of another kind. Only the nearest neighbours are listed, so longer bonds may be left out.", "The study in r²SCAN has these doubts, which the hybrid hasn't tested. A separate search, for the crystal's doping limits, found this defect lower, with a formation energy at the valence-band top of 1.73 eV at a charge of −1, though perhaps on another site. So a stable charge or a level may be missing or wrong here.", "The remaining notes are on the crystal's structure and ground state.", "At its size, the gap in r²SCAN is typically 20 to 40% too narrow, by our tests, and can be under half the real one."], "on_the_method": {"known_error": "This sort of defect wasn't checked systematically, but donors' levels deeper than 0.1 eV were 0.4 eV from measured ones on average, and anion vacancies' 0.2 eV."}}, "run_times": {"this_property": ["Our DFT code, r²SCAN DFPT permittivity and Born charges with their ground state (16 atoms, 128 k-points, further k-points of its own for the field's response): 4.1 min on 16 vCPUs (AMD EPYC).", "Our DFT code, RPA@r²SCAN dielectric matrix at one q-point with its ground state (16 atoms, 3 k-points, 1,497 empty bands, 150 eV screening cutoff): 50 s on 16 vCPUs (AMD EPYC).", "Our DFT code, DD-RSH-CAM single point (16 atoms, 48 k-points): 2.4 min on 16 vCPUs (AMD EPYC).", "Our DFT code, DD-RSH-CAM's screened stand-in single point with band energies (16 atoms, 48 k-points, bands at 3 k-points): 3.1 min on 16 vCPUs (AMD EPYC).", "Our DFT code, r²SCAN single point (16 atoms, 30 k-points): 11 s on 4 vCPUs (AMD EPYC).", "Our DFT code, HSE06 single point with band energies (16 atoms, 48 k-points, bands at 3 k-points): 2.3 min on 16 vCPUs (Intel Xeon).", "Our DFT code, r²SCAN single point with band energies (16 atoms, 75 k-points, bands at 4 k-points): 8 s on 4 vCPUs (AMD EPYC).", "Our DFT code, r²SCAN DFPT Γ-point phonons, permittivity and Born charges with their ground state (16 atoms, 128 k-points, further k-points of its own for the field's response): 3.6 min on 16 vCPUs (AMD EPYC).", "pydefect, finite-size charge corrections, 18 runs: 2 to 4 s each on 4 vCPUs (AMD EPYC), summing to 50 s.", "Its runs, timed or not, include those on the perfect crystal, and the semilocal search for the defect's structures."]}}